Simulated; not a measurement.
{"formula": "AgCu2PS4", "space_group": "Pmn2_1", "property": "relaxed structure and formation energy", "method": {"name": "r²SCAN", "program": "dft", "known_error": "On compounds other than oxides and halides in our tests, it missed measured formation enthalpies by 0.06 eV per atom and volumes by 1.6% on average. Its competing phases and elements may have used one too. Put on one zero, their energies agreed within 0.13 meV per atom in nine of ten, but about one magnetic run in fifty ended in another state."}, "notes": ["A learned potential took the relaxation's first steps, and DFT finished it. No distortion of lower symmetry was looked for, except any that an order of spins or orbitals brings, so the crystal may be unstable against one.", "The hull is built from a list of measured and predicted phases of these elements, in the same method. Most of those were relaxed by a learned potential and then loosely by DFT, which in a few left the potential's cell as it was.", "In our tests the cohesive energies of 22 transition metals missed by 0.4 eV per atom on average, and a compound carries its elements' errors in proportion.", "A label such as S1 counts that element's sites, in the structure's order.", "The formation energy is relative to fcc Ag, fcc Cu, black P (measured enthalpies usually start from red P or else from white P, which lies higher) and orthorhombic S₈.", "Our list of phases has no other structure of this formula, so none was compared.", "r²SCAN puts Cu's and Ag's filled d levels too high, so such a compound's gap is typically 0.6 to 1.1 eV too narrow, and can close."], "values": {"formation_energy_eV_per_atom": -0.338, "energy_above_hull_meV_per_atom": 0, "cohesive_energy_eV_per_atom": 3.57, "band_gap_eV": 1.52, "gap_is_direct": false, "least_direct_gap_eV": 1.67, "density_g_per_cm3": 4.43, "volume_Å3_per_atom": 18.47, "magnetic_order": "none", "dimensions_of_bonding": 3, "is_polar": true, "nearest_neighbours_Å": {"P–S": 2.08, "Cu–S": 2.28, "Ag–S": 2.51}, "neighbours": {"Ag": "4 S (1 at 2.51, 1 at 2.55 and 2 at 2.58 Å) [AgS₄ tetrahedron, angles 106 to 113°]", "Cu": "4 S (1 at 2.28, 2 at 2.29 and 1 at 2.31 Å) [CuS₄ tetrahedron, angles 99 to 116°]", "P": "4 S at 2.08 Å", "S1": "1 P at 2.08 Å, 2 Cu at 2.29 Å and 1 Ag at 2.51 Å", "S2": "1 P at 2.08 Å, 2 Cu at 2.28 Å and 1 Ag at 2.55 Å", "S3": "1 P at 2.08 Å, 2 Cu at 2.29 and 2.31 Å and 1 Ag at 2.58 Å"}, "shortest_distances_of_other_pairs_Å": {"Ag–Cu": 3.5, "Cu–Cu": 3.8}, "lowest_mixture_of_other_formulas": [{"formula": "Cu3PS4", "space_group": "Pmn2_1", "share_of_atoms": 0.667, "formation_energy_eV_per_atom": -0.372, "structure_is_from": "the Materials Project"}, {"formula": "Ag3PS4", "space_group": "Pmn2_1", "share_of_atoms": 0.333, "formation_energy_eV_per_atom": -0.266, "structure_is_from": "the Materials Project"}], "energy_above_that_mixture_meV_per_atom": -2}, "structure": {"cell": {"a": 7.634, "b": 6.267, "c": 6.176}, "sites": [["Ag", "2a", 0, 0.1481, 0], ["Cu", "4b", 0.2486, 0.3189, 0.501], ["P", "2a", 0, 0.813, 0.5087], ["S", "2a", 0, 0.1344, 0.5936], ["S", "2a", 0, 0.7789, 0.1741], ["S", "4b", 0.2204, 0.6624, 0.6334]], "relaxed_in": "r²SCAN", "before_relaxation": {"source": "a calculated one from the Materials Project", "space_group": "Pmn2_1", "cell": {"a": 7.662, "b": 6.322, "c": 6.205}, "sites": [["Ag", "2a", 0, 0.1472, 0], ["Cu", "4b", 0.2474, 0.3148, 0.4949], ["P", "2a", 0, 0.8125, 0.504], ["S", "2a", 0, 0.1318, 0.5935], ["S", "2a", 0, 0.7803, 0.1681], ["S", "4b", 0.2213, 0.66, 0.6265]]}}, "notes_on_the_results": {"notes": ["Through its 4 S, Ag shares corners with 8 Cu and 4 P. Through its 4 S, Cu shares corners with 4 Ag, 4 Cu (Cu–S–Cu 112 to 115°) and 4 P. Through its 4 S, P shares corners with 4 Ag and 8 Cu.", "The relaxed crystal is itself among the listed phases, one from the Materials Project, and the Materials Project or the COD lists a sample in its space group.", "No moments survive from a start with parallel spins.", "The band gap is indirect, from the zone-boundary point k = (0, 0.5, 0) to Γ. The least direct gap lies at Γ. Here k is in the reciprocal axes of the conventional cell."]}, "run_times": {"relaxation_and_ground_state": ["r²SCAN single point, 2 runs (16 atoms): 18 s (150 k-points) and 36 s (36 k-points, spin-polarised) on 4 vCPUs.", "r²SCAN relaxation (16 atoms, 36 k-points, 5 steps): 13 s on 4 vCPUs (AMD EPYC).", "r²SCAN single point with band energies (16 atoms, 36 k-points, bands at 73 k-points): 22 s on 16 vCPUs (Intel Xeon).", "r²SCAN single point with band energies (16 atoms, 36 k-points, bands at 15 k-points): 41 s on 4 vCPUs (Intel Xeon).", "Together these used 13 vCPU-minutes."]}}